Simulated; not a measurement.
{"fragment": "Mo(CH3NCH2)", "formula": "MoC2H5N", "face": "Mo(110)", "about": "Part of a network of reactions for the thermal atomic layer deposition of Mo on itself. The slab was cut from the crystal at rev-vdW-DF2's lattice (a = 3.149 Å), and is 6.7 Å thick, with its lowest 50% of atoms held. In rev-vdW-DF2's tests of this slab with Cl, CO and an adatom, a finer k-mesh than the energies' moved an energy of adsorption by up to 0.03 eV (1.5%), a wider cell (where the site was the same) by 0.02 eV (0.8%), and more held layers by 0.02 eV (0.9%), where the percentages are of those energies' mean size. ", "method": "Plane-wave PAW DFT. rev-vdW-DF2 made the structures and vibrations, from starts that learned potentials proposed, and r²SCAN+rVV10, optB88-vdW and RPBE are single points on those structures. optB88-vdW is close kin to rev-vdW-DF2, so their agreement shows little, and RPBE has no dispersion, so it binds large fragments too weakly. A star marks what is adsorbed. Each fragment is alone in its cell on a clean face, where a film that grows is crowded and rough. Energies are electronic, with no zero-point energy unless they say so. The slab is Mo64, with its lowest 32 atoms held, in a cell of 1.12 nm² by 25 Å, with a dipole correction. Its k-mesh is 2×2 shifted for structures and 3×3 for energies, which are extrapolated from a Gaussian smearing of 0.2 eV. Each energy had a search for lower electronic states. rev-vdW-DF2's also tested for a magnet, and the other methods have spin only where it found one. Free molecules and solids were relaxed in rev-vdW-DF2 too, in cells and meshes of their own, and each method has one cutoff for them and the slab. Atoms count as bonded within 1.22 times the sum of their covalent radii plus 0.1 Å, and hollows of different stacking aren't told apart. Wavenumbers are with the slab held still, so by the reduced mass the stretch of a bond to one of its atoms is too low, by up to about half where that atom is much the lighter.", "search": "The learned potential PET-MAD relaxed 56 starts, which were made by docking it at random sites. It then tried 32 changes to the lowest. Another learned potential relaxed 96 more starts. DFT relaxed 3 of the proposed structures.", "known_errors": ["Against 9 binding energies of H, O and small molecules on Ru, Rh and Ir, derived from measurements, the mean absolute error was 0.33 eV (29% of the mean size) in rev-vdW-DF2, 0.49 (43%) in r²SCAN+rVV10, 0.33 (29%) in optB88-vdW and 0.29 (25%) in RPBE. In rev-vdW-DF2, all of them were too strong. RPBE's error is mostly that of NH₃ and two alkanes, which it binds too weakly or not at all. In rev-vdW-DF2, 7 differences between them of over 0.2 eV (0.61 on average) were 25% off, and 100% had the right sign. So rev-vdW-DF2 missed our pass mark (0.2 eV and 25%, with differences under 50% off and 85% right in sign). Trends between faces are barely tested. No measured case had a halogen, a precursor or a large ligand, or was on Mo or a compound.", "In all 26 whole reactions that were checked against tabulated enthalpies (of metal halides, carbonyls and RuO₄), all four methods put the way from the gaseous precursor to the film too far uphill, by a mean 1.6 to 1.9 eV a molecule (47% to 57% of the mean size). Their spread doesn't show this error, and how it's shared among the steps is unknown.", "A random 75 early fragments were searched again, about three times as hard and from another seed. In rev-vdW-DF2 that found a state over 0.1 eV lower (3% of a mean formation energy) in 6 of them, by at most 0.8 eV. The larger ones among them had had about 50 to 65 starts on PET-MAD, where later ones have 112."], "first_starts_that_became_something_else_on_PET-MAD": {"Mo* + CH3NCH2*": 8}, "formation_energy_eV": {"reaction": "Mo(solid) + 2 CH4(g) + NH3(g) → Mo(CH3NCH2)* + 3 H2(g)", "rev-vdW-DF2": 1.72, "r²SCAN+rVV10": 1.94, "optB88-vdW": 1.67, "RPBE": 2.92, "range": "1.25 eV, 61% of their mean size (0.27 eV without RPBE)", "signs": "agree"}, "in_rev-vdW-DF2": {"bonded": "Mo to 4 Mo; C to 3 Mo; H to 1 Mo; N to 1 Mo", "bonds_to_the_slab_Å": {"Mo1–Mo(s)": [2.36, 2.44, 2.71, 3.1], "C2–Mo(s)": [2.36, 2.38, 2.43], "H4–Mo(s)": [2.13], "N5–Mo(s)": [2.16]}, "own_bonds_Å": {"C2–H3": 1.13, "C2–H4": 1.14, "Mo1–N5": 2.13, "C2–N5": 1.44, "N5–C6": 1.47, "C6–H7": 1.1, "C6–H8": 1.1, "C6–H9": 1.11}, "bader_charge_e": -0.6, "bader_charges_e": {"Mo1": 0.24, "C2": -0.1, "H3": 0.02, "H4": -0.02, "N5": -1.09, "C6": 0.31, "H7": 0.02, "H8": 0.01, "H9": 0.01}, "work_function_eV": {"clean": 4.84, "with_it": 4.08}, "d_band_centre_of_the_bonded_atoms_when_clean_eV": -0.21, "largest_move_of_a_slab_atom_Å": 0.18, "wavenumbers_cm-1": "90 111 135 175 212 220 245 328 340 400 524 606 854 1043 1075 1084 1155 1191 1275 1385 1424 1426 2498 2682 2877 2943 3011", "poses_and_their_eV_above_it_on_the_structures_mesh": [["Mo to 4 Mo; C to 3 Mo; H to 1 Mo; N to 1 Mo", 0.0], ["Mo to 4 Mo; C to 3 Mo; H to 1 Mo; N to 1 Mo", 0.33], ["Mo to 3 Mo; C to 3 Mo; N to 1 Mo", 0.43]], "structure_Å": "Mo1 0.00 0.00 1.87; C2 -3.10 0.34 1.79; H3 -4.00 0.88 2.21; H4 -3.21 -0.75 2.09; N5 -1.87 0.91 2.28; C6 -2.02 1.96 3.30; H7 -1.06 2.50 3.42; H8 -2.30 1.51 4.27; H9 -2.79 2.70 3.01; Mo(s) -0.64 -1.37 0.05; Mo(s) -1.68 1.28 0.16; Mo(s) 2.09 -1.39 0.04; Mo(s) 1.10 1.22 0.06; Mo(s) -3.40 -1.33 0.05; Mo(s) -4.41 1.27 0.02"}, "run_times": ["a search for a fragment's poses with the learned potential PET-MAD (73 atoms): 137 s on 16 vCPUs (AMD EPYC).", "relaxations with a learned potential, and not DFT (73 atoms): 14 s on one shared H100.", "rev-vdW-DF2 relaxation of a slab, 4 runs (64 to 73 atoms): 29 to 154 s each on 16 vCPUs (AMD EPYC).", "rev-vdW-DF2 single point on a slab, with a search for lower electronic states, 3 runs (64 to 73 atoms): 20 to 331 s each on 16 vCPUs (AMD EPYC).", "r²SCAN+rVV10 single point on a slab, with a search for lower electronic states, 2 runs (64 to 73 atoms): 146 to 166 s each on 16 vCPUs (AMD EPYC).", "optB88-vdW single point on a slab, with a search for lower electronic states, 2 runs (64 to 73 atoms): 41 to 45 s each on 16 vCPUs (AMD EPYC).", "RPBE single point on a slab, with a search for lower electronic states, 2 runs (64 to 73 atoms): 45 to 50 s each on 16 vCPUs (AMD EPYC).", "rev-vdW-DF2 force constants of an adsorbate by finite differences in the DFT code, 2 runs (73 atoms): 335 to 383 s each on 16 vCPUs (AMD EPYC)."]}